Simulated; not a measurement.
{"series": "dissociative adsorption, as the face changes (reaction: SiHCl₃(g) → SiCl₃* + H*; crystal: 4H-SiC; cover of the other sites: H; site: an atom of a step's edge and a top atom bonded to it)", "what_changes": "the face", "about": "These values are gathered from the members' own records, and the series may have further members that aren't given here. A pair of members is compared in the methods that have both. The methods disagree on it if two put it in opposite orders, each by more than any stated margin, and it's otherwise too close to tell if one is within that margin. Signs are counted likewise. A percentage is null where the mean size is within the margin. Agreement between methods doesn't show that they're right.", "quantities": [{"quantity": "the adsorption energy, in eV", "methods_and_checks": ["Plane-wave PAW DFT on slabs in the DFT code, with no zero-point terms. A learned potential proposed the structures, r²SCAN+rVV10 converged them, and any other method is a single point on those. This sort of step missed our check against measurements. Against 3 measured activation energies of hydrides' and HCl's sticking on Si(001) and Ge(001), with zero-point terms added and the lowest of our mechanisms for each, r²SCAN+rVV10 was off by 0.33 eV on average (98% of their mean size), and too low in each. On the same structures the error was 0.26 eV (77%) in HSE06-D3(BJ), 0.21 eV (62%) in rev-vdW-DF2, 0.19 eV (57%) in RPBE. An apparent activation energy of sticking is only a rough measure of the saddle's energy from the gas. RPBE has no dispersion term, so can put a state that dispersion binds, as it does a large adsorbed molecule, far too high. The methods' agreement is therefore also counted without it."], "members": [{"member": "(000-1) with bilayer steps, at an atom of a step's edge and a top atom bonded to it (bare Si and bare C)", "r²SCAN+rVV10": -0.5, "HSE06-D3(BJ)": -0.69, "rev-vdW-DF2": -0.47, "RPBE": 0.22, "ωB97M-V": -0.63}, {"member": "(0001) with bilayer steps, at an atom of a step's edge and a top atom bonded to it (bare C and bare Si)", "r²SCAN+rVV10": -0.63, "HSE06-D3(BJ)": -0.81, "rev-vdW-DF2": -0.58, "RPBE": 0.17, "ωB97M-V": -0.75}], "agreement": {"margin": 0.03, "all methods but RPBE": {"on_each_member's_sign": {"agree": 2, "disagree": 0}, "on_each_pair's_order": {"agree": 1, "disagree": 0}}, "all methods": {"on_each_member's_sign": {"agree": 0, "disagree": 2}, "on_each_pair's_order": {"agree": 1, "disagree": 0}}, "HSE06-D3(BJ) against r²SCAN+rVV10": {"on_each_member's_sign": {"agree": 2, "disagree": 0}, "on_each_pair's_order": {"agree": 1, "disagree": 0}, "mean_difference": -0.185, "mean_absolute_difference_as_percent_of_the_mean_size": 32.7, "mean_absolute_difference_in_changes_between_members_as_percent_of_their_mean_size": 7.7}, "rev-vdW-DF2 against r²SCAN+rVV10": {"on_each_member's_sign": {"agree": 2, "disagree": 0}, "on_each_pair's_order": {"agree": 1, "disagree": 0}, "mean_difference": 0.04, "mean_absolute_difference_as_percent_of_the_mean_size": 7.1, "mean_absolute_difference_in_changes_between_members_as_percent_of_their_mean_size": 15.4}, "ωB97M-V against r²SCAN+rVV10": {"on_each_member's_sign": {"agree": 2, "disagree": 0}, "on_each_pair's_order": {"agree": 1, "disagree": 0}, "mean_difference": -0.125, "mean_absolute_difference_as_percent_of_the_mean_size": 22.1, "mean_absolute_difference_in_changes_between_members_as_percent_of_their_mean_size": 7.7}, "RPBE against r²SCAN+rVV10": {"on_each_member's_sign": {"agree": 0, "disagree": 2}, "on_each_pair's_order": {"agree": 1, "disagree": 0}, "mean_difference": 0.76, "mean_absolute_difference_as_percent_of_the_mean_size": 134.5, "mean_absolute_difference_in_changes_between_members_as_percent_of_their_mean_size": 61.5}}}, {"quantity": "the reaction energy, in eV", "methods_and_checks": ["Plane-wave PAW DFT on slabs in the DFT code, with no zero-point terms. A learned potential proposed the structures, r²SCAN+rVV10 converged them, and any other method is a single point on those. This sort of step missed our check against measurements. Against 3 measured activation energies of hydrides' and HCl's sticking on Si(001) and Ge(001), with zero-point terms added and the lowest of our mechanisms for each, r²SCAN+rVV10 was off by 0.33 eV on average (98% of their mean size), and too low in each. On the same structures the error was 0.26 eV (77%) in HSE06-D3(BJ), 0.21 eV (62%) in rev-vdW-DF2, 0.19 eV (57%) in RPBE. An apparent activation energy of sticking is only a rough measure of the saddle's energy from the gas. RPBE has no dispersion term, so can put a state that dispersion binds, as it does a large adsorbed molecule, far too high. The methods' agreement is therefore also counted without it."], "members": [{"member": "(000-1) with bilayer steps, at an atom of a step's edge and a top atom bonded to it (bare Si and bare C)", "r²SCAN+rVV10": -3.21, "HSE06-D3(BJ)": -3.5, "rev-vdW-DF2": -3.05, "RPBE": -2.04, "ωB97M-V": -3.42}, {"member": "(0001) with bilayer steps, at an atom of a step's edge and a top atom bonded to it (bare C and bare Si)", "r²SCAN+rVV10": -2.89, "HSE06-D3(BJ)": -3.18, "rev-vdW-DF2": -2.79, "RPBE": -2.02, "ωB97M-V": -2.98}], "agreement": {"margin": 0.03, "all methods but RPBE": {"on_each_member's_sign": {"agree": 2, "disagree": 0}, "on_each_pair's_order": {"agree": 1, "disagree": 0}}, "all methods": {"on_each_member's_sign": {"agree": 2, "disagree": 0}, "on_each_pair's_order": {"agree": 0, "disagree": 0, "too_close_to_tell": 1}}, "HSE06-D3(BJ) against r²SCAN+rVV10": {"on_each_member's_sign": {"agree": 2, "disagree": 0}, "on_each_pair's_order": {"agree": 1, "disagree": 0}, "mean_difference": -0.29, "mean_absolute_difference_as_percent_of_the_mean_size": 9.5, "mean_absolute_difference_in_changes_between_members_as_percent_of_their_mean_size": 0.0}, "rev-vdW-DF2 against r²SCAN+rVV10": {"on_each_member's_sign": {"agree": 2, "disagree": 0}, "on_each_pair's_order": {"agree": 1, "disagree": 0}, "mean_difference": 0.13, "mean_absolute_difference_as_percent_of_the_mean_size": 4.3, "mean_absolute_difference_in_changes_between_members_as_percent_of_their_mean_size": 18.8}, "ωB97M-V against r²SCAN+rVV10": {"on_each_member's_sign": {"agree": 2, "disagree": 0}, "on_each_pair's_order": {"agree": 1, "disagree": 0}, "mean_difference": -0.15, "mean_absolute_difference_as_percent_of_the_mean_size": 4.9, "mean_absolute_difference_in_changes_between_members_as_percent_of_their_mean_size": 37.5}, "RPBE against r²SCAN+rVV10": {"on_each_member's_sign": {"agree": 2, "disagree": 0}, "on_each_pair's_order": {"agree": 0, "disagree": 0, "too_close_to_tell": 1}, "mean_difference": 1.02, "mean_absolute_difference_as_percent_of_the_mean_size": 33.4, "mean_absolute_difference_in_changes_between_members_as_percent_of_their_mean_size": 93.7}}}]}